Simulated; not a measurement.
{"formula": "SnPTe3", "space_group": "Pc", "property": "relaxed structure and formation energy", "method": {"name": "r²SCAN+rVV10", "program": "dft"}, "notes": ["A learned potential took the relaxation's first steps, and DFT finished it. No distortion of lower symmetry was looked for, except any that an order of spins or orbitals brings, so the crystal may be unstable against one.", "The values with spin–orbit coupling rest on a further run, with no atom moved. All the others leave it out.", "The hull is built from a list of measured and predicted phases of these elements, in the same method. Most of those were relaxed by a learned potential and then loosely by DFT, which in a few left the potential's cell as it was.", "A label such as Sn1 counts that element's sites, in the structure's order.", "Without spin–orbit coupling, a narrow gap in r²SCAN+rVV10 of a compound of Sb, Te, Hg or Tl can be too wide as well as too narrow."], "caution": "Some of these results are doubtful; see the notes after them.", "values": {"formation_energy_eV_per_atom": -0.042, "energy_above_hull_meV_per_atom": 75, "cohesive_energy_eV_per_atom": 2.95, "band_gap_eV": 0.8, "gap_is_direct": false, "least_direct_gap_eV": 0.88, "density_g_per_cm3": 5.62, "volume_Å3_per_atom": 31.44, "magnetic_order": "none", "formation_energy_with_spin_orbit_eV_per_atom": -0.037, "band_gap_with_spin_orbit_eV": 0.71, "least_direct_gap_with_spin_orbit_eV": 0.78, "dimensions_of_bonding": 3, "is_polar": true, "nearest_neighbours_Å": {"P–P": 2.25, "P–Te": 2.44, "Sn–Te": 3.03}, "neighbours": {"Sn1": "5 Te at 3.03 to 3.25 Å [2 more Te at 3.83 Å]", "Sn2": "6 Te at 3.05 to 3.55 Å [2 more Te at 3.90 to 3.99 Å]", "P1 and P2": "1 P at 2.25 Å and 3 Te at 2.44 to 2.49 Å", "Te1": "1 P at 2.44 Å and 2 Sn at 3.03 and 3.55 Å", "Te2, Te3, Te4 and Te5": "1 P at 2.44 to 2.49 Å and 2 Sn at 3.12 to 3.26 Å", "Te6": "1 P at 2.47 Å and 1 Sn at 3.05 Å (P–Te–Sn 86°)"}, "shortest_distances_of_other_pairs_Å": {"Sn–P": 3.66}, "lowest_mixture_of_other_formulas": [{"formula": "Sn3Te4", "space_group": "R-3m", "share_of_atoms": 0.467, "formation_energy_eV_per_atom": -0.252, "structure_is_from": "Alexandria"}, {"formula": "Te", "share_of_atoms": 0.333}, {"formula": "P", "share_of_atoms": 0.2}], "energy_above_that_mixture_meV_per_atom": 75}, "measured": ["Measured on Sn2P2Te6 (phase not stated): density 6.18 g/cm³."], "structure": {"cell": {"a": 7.403, "b": 8.181, "c": 12.615, "beta": 124.61}, "sites": [["Sn", "2a", 0, 0.1383, 0], ["Sn", "2a", 0.4657, 0.3499, 0.5019], ["P", "2a", 0.0749, 0.346, 0.6428], ["P", "2a", 0.3149, 0.1483, 0.7675], ["Te", "2a", 0.0868, 0.072, 0.2613], ["Te", "2a", 0.3207, 0.4476, 0.1514], ["Te", "2a", 0.4723, 0.0354, 0.6531], ["Te", "2a", 0.5781, 0.272, 0.9808], ["Te", "2a", 0.8036, 0.2177, 0.4332], ["Te", "2a", 0.9006, 0.4521, 0.7472]], "relaxed_in": "r²SCAN+rVV10", "before_relaxation": {"source": "a guess, made by putting other elements into another crystal's structure, and relaxing or resizing it with learned potentials", "space_group": "Pc", "cell": {"a": 7.566, "b": 8.148, "c": 12.89, "beta": 124.91}, "sites": [["Sn", "2a", 0, 0.1339, 0], ["Sn", "2a", 0.4686, 0.3486, 0.5068], ["P", "2a", 0.0827, 0.3458, 0.6452], ["P", "2a", 0.3161, 0.1457, 0.7681], ["Te", "2a", 0.0908, 0.0738, 0.2599], ["Te", "2a", 0.3217, 0.4497, 0.1503], ["Te", "2a", 0.4685, 0.034, 0.6549], ["Te", "2a", 0.5747, 0.2675, 0.9771], ["Te", "2a", 0.8162, 0.2216, 0.4386], ["Te", "2a", 0.9093, 0.451, 0.7453]]}}, "notes_on_the_results": {"notes": ["The formation energy is relative to grey Sn, black P (measured enthalpies usually start from red P or else from white P, which lies higher) and trigonal Te.", "Learned potentials relaxed some other structures of this formula and put them higher, and DFT didn't calculate them, so one may still be lower. The nearest is in space group P2_1/c, and is estimated to lie about 5 meV per atom higher.", "The relaxed crystal is itself among the listed phases, one built by analogy with a form of SnPSe₃.", "No moments survive from a start with parallel spins.", "The band gap is indirect, from a point near k = (0, 0.3, 0) to a point near k = (0.34, 0, −0.6). The least direct gap lies at a point near k = (0.23, 0.18, −0.44). Here k is in the reciprocal axes of the conventional cell."], "on_the_method": {"known_error": "On compounds with a large volume per atom in our tests, it missed measured formation enthalpies by 0.06 eV per atom and volumes by 1.7% on average. Its competing phases and elements may have used any of our builds. Put on one zero, their energies agreed within 0.13 meV per atom in nine of ten, but about one magnetic run in fifty ended in another state."}}, "run_times": {"relaxation_and_ground_state": ["The learned potential PET-MAD, first guess at the structure, which DFT may not use (20 atoms): 10 s on 4 vCPUs (AMD EPYC).", "r²SCAN+rVV10 single point (20 atoms, 18 k-points, spin-polarised): 19 s on 16 vCPUs (AMD EPYC).", "r²SCAN+rVV10 single point (20 atoms, 24 k-points): 23 s on 4 vCPUs (AMD EPYC).", "r²SCAN+rVV10 relaxation, 2 runs (20 atoms): 25 s (72 k-points, 2 steps) and 43 s (36 k-points, 8 steps) on 16 vCPUs (AMD EPYC).", "r²SCAN+rVV10 single point with band energies, 3 runs (20 atoms, 36 k-points): from 17 s (bands at 15 k-points) to 53 s (bands at 95 k-points) on 16 vCPUs (AMD EPYC), summing to 1.9 min.", "r²SCAN+rVV10+SOC single point with band energies (20 atoms, 24 k-points, bands at 17 k-points): 63 s on 16 vCPUs (AMD EPYC).", "Together these used 72 vCPU-minutes."]}}